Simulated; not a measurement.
{"formula": "Cs3RhO3", "space_group": "Cmcm", "property": "phonon spectrum", "method": {"name": "harmonic phonons by finite displacements in r²SCAN+rVV10", "program": "The DFT code for the forces and phonopy 4.13 for the interpolation, with our own scripts for the force constants and sums", "known_error": "In our tests of r²SCAN on insulators without moments, the highest optical frequency at Γ, without any longitudinal shift, was typically 1.3% from the measured one (91 crystals) and the entropy at 298 K 1.2% (62), with nine in ten within about 6 and 4%, but one soft polar mode was 30% too low."}, "notes": ["The force constants are from frozen waves at 6 distinct wavevectors, on a superlattice that is at least 12 Å across.", "The LO–TO splitting is from Born charges and ε∞ found by perturbation theory with r²SCAN.", "The optical frequencies at Γ are without the shift of the longitudinal modes.", "The sums over the modes are given whether or not the crystal survives to each temperature, and leave out anharmonicity and thermal expansion.", "An instability between the calculated wavevectors could be missed, as could a weak one to a uniform strain.", "The Debye temperature is that of a Debye spectrum with the same mean frequency, and can lie far from the usual one, which rests on the sound waves.", "Wavevectors q are in the reciprocal axes of the conventional cell. After ≡ comes the shortest equivalent one."], "caution": "Some of these results are doubtful; see the notes after them.", "values": {"has_imaginary_modes": null, "highest_frequency_cm-1": 722, "optical_frequencies_at_gamma_cm-1": [25, 34, 41, 44, 47, 47, 50, 55, 58, 68, 71, 74, 77, 83, 86, 87, 94, 101, 106, 106, 108, 155, 157, 168, 169, 169, 169, 240, 244, 264, 265, 274, 284, 662, 665, 668, 673, 716, 718], "highest_longitudinal_frequency_at_gamma_cm-1": 722, "frequencies_at_zone_boundary_cm-1": {"q = (1, 0, 0) ≡ (0, 1, 0)": [7, 33, 34, 35, 36, 38, 44, 49, 52, 55, 60, 65, 70, 73, 81, 82, 83, 86, 88, 93, 103, 104, 104, 114, 146, 155, 168, 168, 169, 170, 260, 262, 264, 264, 265, 265, 660, 665, 694, 697, 717, 719], "q = (1/2, 1/2, 0)": [25, 29, 31, 32, 43, 46, 50, 52, 53, 55, 60, 62, 63, 65, 67, 77, 82, 84, 95, 99, 104, 104, 112, 117, 154, 158, 168, 168, 169, 170, 247, 247, 264, 264, 275, 283, 665, 666, 679, 708, 716, 720], "q = (1, 0, 1/2)": [28, 28, 46, 46, 54, 54, 56, 56, 65, 65, 71, 71, 75, 75, 82, 82, 86, 86, 93, 93, 106, 106, 109, 109, 151, 151, 200, 200, 202, 202, 256, 256, 266, 266, 284, 284, 672, 672, 673, 673, 716, 716], "q = (0, 0, 1/2)": [28, 28, 31, 31, 32, 32, 55, 55, 64, 64, 76, 76, 79, 79, 80, 80, 84, 84, 88, 88, 107, 107, 121, 121, 158, 158, 197, 197, 200, 200, 243, 243, 283, 283, 284, 284, 659, 659, 665, 665, 717, 717], "q = (1/2, 1/2, 1/2)": [34, 34, 46, 46, 51, 51, 58, 58, 63, 63, 67, 67, 70, 70, 76, 76, 89, 89, 97, 97, 105, 105, 116, 116, 156, 156, 199, 199, 202, 202, 249, 249, 273, 273, 286, 286, 660, 660, 680, 680, 715, 715]}, "dispersion_cm-1": {"(ζ, 0, 0)": {"ζ = 0": [0, 0, 0, 25, 41, 41, 44, 47, 47, 50, 55, 58, 68, 71, 77, 81, 83, 87, 94, 101, 106, 106, 108, 111, 157, 164, 168, 169, 169, 169, 240, 244, 264, 265, 274, 295, 662, 665, 668, 716, 718, 720], "ζ = 1/2*": [20, 21, 36, 37, 38, 42, 46, 54, 56, 56, 59, 62, 63, 68, 72, 79, 81, 89, 96, 101, 103, 106, 106, 109, 155, 159, 168, 168, 169, 170, 242, 248, 264, 264, 277, 286, 660, 672, 674, 712, 715, 721], "ζ = 1": [7, 33, 34, 35, 36, 38, 44, 49, 52, 55, 60, 65, 70, 73, 81, 82, 83, 86, 88, 93, 103, 104, 104, 114, 146, 155, 168, 168, 169, 170, 260, 262, 264, 264, 265, 265, 660, 665, 694, 697, 717, 719]}, "(0, ζ, 0)": {"ζ = 0": [0, 0, 0, 25, 35, 41, 44, 47, 47, 50, 55, 58, 68, 73, 74, 77, 83, 86, 93, 94, 101, 106, 108, 142, 155, 157, 168, 169, 169, 169, 244, 244, 264, 265, 274, 284, 665, 668, 673, 705, 716, 722], "ζ = 1/2*": [8, 18, 26, 37, 40, 41, 46, 46, 48, 58, 58, 62, 65, 66, 69, 79, 83, 87, 89, 95, 102, 106, 108, 131, 150, 156, 168, 168, 169, 170, 249, 257, 264, 265, 268, 275, 662, 666, 684, 701, 715, 722], "ζ = 1": [7, 33, 34, 35, 36, 38, 44, 49, 52, 55, 60, 65, 70, 73, 81, 82, 83, 86, 88, 93, 103, 104, 104, 114, 146, 155, 168, 168, 169, 170, 260, 262, 264, 264, 265, 265, 660, 665, 694, 697, 717, 719]}, "(0, 0, ζ)": {"ζ = 0": [0, 0, 0, 25, 35, 41, 44, 47, 47, 50, 55, 58, 68, 71, 74, 77, 83, 86, 87, 94, 106, 106, 108, 143, 155, 157, 168, 169, 169, 169, 240, 244, 265, 274, 284, 285, 662, 665, 668, 673, 716, 718], "ζ = 1/4*": [15, 16, 26, 33, 38, 43, 48, 54, 55, 58, 61, 72, 75, 75, 76, 77, 84, 85, 90, 92, 105, 106, 107, 137, 156, 157, 184, 184, 184, 184, 241, 244, 272, 277, 284, 286, 660, 662, 666, 669, 716, 718], "ζ = 1/2": [28, 28, 31, 31, 32, 32, 55, 55, 64, 64, 76, 76, 79, 79, 80, 80, 84, 84, 88, 88, 107, 107, 121, 121, 158, 158, 197, 197, 200, 200, 243, 243, 283, 283, 284, 284, 659, 659, 665, 665, 717, 717]}}, "density_of_states": {"bin_width_cm-1": 40, "percent_of_modes": [8, 30, 18, 6, 9, 1, 11, 3, 0, 0, 0, 0, 0, 0, 0, 0, 7, 7, 0]}, "mean_frequency_cm-1": 201, "mean_frequency_by_element_cm-1": {"Cs": 67, "Rh": 186, "O": 340}, "debye_temperature_of_the_mean_frequency_K": 386, "widest_gap_cm-1": 364, "branch_groups": [{"branches": 30, "range_cm-1": [0, 203], "kinetic_energy_percent": {"Cs": 60, "O": 25, "Rh": 15}}, {"branches": 6, "range_cm-1": [239, 295], "kinetic_energy_percent": {"O": 90}}, {"branches": 6, "range_cm-1": [659, 722], "kinetic_energy_percent": {"O": 86, "Rh": 14}}], "zero_point_energy_meV_per_atom": 37.4, "vibrational_free_energy_meV_per_atom": {"50 K": 36, "100 K": 29, "200 K": 4, "298 K": -32, "600 K": -181, "1000 K": -438}, "vibrational_entropy_J_per_K_mol_atoms": {"50 K": 8.1, "100 K": 17.6, "200 K": 30.4, "298 K": 38.9, "600 K": 55.1, "1000 K": 67.5}, "isochoric_heat_capacity_J_per_K_mol_atoms": {"50 K": 10.9, "100 K": 16.4, "200 K": 20.3, "298 K": 22.1, "600 K": 24.0, "1000 K": 24.6}, "isochoric_specific_heat_at_298_K_J_per_g_K": 0.281, "mean_on_site_force_constant_N_per_m": {"Cs": 41, "Rh": 459, "O": 159}, "rms_displacement_along_one_axis_at_298_K_Å": null, "rms_displacement_along_one_axis_at_0_K_Å": null, "rms_displacement_by_axis_at_298_K_Å": null}, "structure": {"cell": {"a": 9.601, "b": 11.923, "c": 6.056}, "sites": [["Cs", "4c", 0, 0.11, 0.25], ["Cs", "8g", 0.1953, 0.3868, 0.25], ["Rh", "4c", 0, 0.7079, 0.25], ["O", "4c", 0, 0.8626, 0.25], ["O", "8g", 0.1688, 0.636, 0.25]], "relaxed_in": "r²SCAN+rVV10", "starting_structure": "a calculated one from the Alexandria database"}, "ground_state": {"method": "r²SCAN+rVV10", "program": "dft", "energy_above_hull_meV_per_atom": 16, "magnetic_order": "none"}, "notes_on_the_results": {"notes": ["No mode is imaginary at the wavevectors that were calculated. Between them the interpolation dips to 3i cm⁻¹ in a few modes, which is probably its own error. Calculated directly at q = (0, 1/4, 0), where it gave 3i, the lowest mode is 6 cm⁻¹.", "The mode of 7 cm⁻¹ at the zone-boundary point q = (1, 0, 0) ≡ (0, 1, 0) is within the calculation's noise of zero, and so might be imaginary.", "The zone's boundary is listed only where a wave doubles the cell. The softest mode there has 51% of its kinetic energy on Cs, 31% on Rh and 18% on O, and moves the atoms mostly along a. O moves furthest.", "The displacements are unsettled and may be far off, and the sums at 50 to 200 K are less sure than the rest, since they rest on the longest waves, which the interpolation makes too soft.", "The dispersion's lines are in the reciprocal axes of the conventional cell, and run from Γ up to the wave that doubles the primitive cell. A point with * is interpolated, which is least sure for the lowest branches, and can make a real mode imaginary. At ζ = 0 the longitudinal modes have their shift for that direction. Here the interpolation may well make the lowest modes too soft.", "The remaining notes are on the crystal's structure and ground state.", "The crystal's relaxation began in space group P2_1/m with 14 atoms in the primitive cell, and ended within 0.03 Å of the higher symmetry of space group Cmcm.", "In our tests on compounds of Rh, Ir, Pd, Pt or Au with oxygen or a halogen, so narrow a gap in r²SCAN+rVV10 was typically 45 to 65% narrower than HSE06's, which may itself be too wide."]}, "run_times": {"this_property": ["r²SCAN+rVV10 single point (14 atoms, 64 k-points): 33 s on 4 vCPUs (Intel Xeon).", "r²SCAN+rVV10 single point, 67 runs: from 11 s (14 atoms, 64 k-points) to 5.3 min (112 atoms, 18 k-points) on 16 vCPUs, summing to 62 min.", "r²SCAN DFPT permittivity and Born charges with their ground state (14 atoms, 64 k-points, further k-points of its own for the field's response): 29 s on 16 vCPUs (Intel Xeon).", "phonopy, phonon spectrum and thermal properties from given force constants (14 atoms): 2 s on 4 vCPUs (AMD EPYC).", "phonopy, phonon density of states from given force constants (14 atoms): 2 s on 4 vCPUs (AMD EPYC).", "phonopy, phonon dispersion from given force constants (14 atoms): 1 s on 4 vCPUs (AMD EPYC).", "Together these used 17 vCPU-hours."]}}